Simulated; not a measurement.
{"formula": "Pt2NiSi", "space_group": "Fmmm", "property": "optical response and colour of a metal", "method": {"name": "r²SCAN", "program": "dft", "known_error": "In our tests on 21 metals, its reflectance near 633 nm missed the measured one by 4 percentage points in the median, but by 19 to 28 in copper, TiN and AuAl₂, and in an earlier test by 38 in VN."}, "notes": ["The spectrum is that of independent particles, without local fields or spin–orbit coupling. The free electrons' damping isn't calculated, but taken as 0.1 eV. The transitions between bands are smeared by 0.1 eV, and their lifetimes, which would smooth peaks and dips, are left out.", "A reflectance is a flat surface's at normal incidence, and the colour is that of its mirror reflection in daylight. They and ε are means over polarisations. The film is free-standing and has that mean ε, and the sunlight is AM1.5G. The sphere is far smaller than the wavelength, and a value for a range is a mean over photon energy.", "The lowest plasmon is taken as the first energy at which ε₁ rises through zero with an ε₂ under 2, or under 5 if that zero is sharp. The strongest peak of energy loss can lie far higher. Over 8 eV ε₁ often grazes zero, so the plasmon can be many eV wide, and another zero could have counted. Its energy hasn't been tested against measurement."], "values": {"unscreened_plasma_energy_of_free_electrons_eV": 2.51, "least_unscreened_plasma_energy_over_polarisations_eV": 2.23, "polarisation_of_plasmon_and_onset": "along b", "lowest_plasmon_eV": 18.62, "interband_onset_eV": null, "reflectance_percent": {"450 nm": 53, "550 nm": 56, "633 nm": 60, "650 nm": 60}, "permittivity_at_633_nm": {"ε1": 0.26, "ε2": 30}, "interband_ε2": {"0.5 eV": 61, "0.75 eV": 44, "1 eV": 36, "1.25 eV": 33, "1.5 eV": 35, "2 eV": 28, "3 eV": 16, "5 eV": 8.8}, "colour_CIELAB": {"L*": 80, "a*": 1, "b*": 3, "C*": 3}, "sunlight_absorbed_by_an_opaque_piece_percent": 42, "daylight_through_a_10_nm_film_percent": 18, "width_of_hyperbolic_range_eV": 0.0, "absorption_of_a_small_sphere_in_water_um2_per_um3": {"400 to 700 nm": 12, "700 to 1350 nm": 3.6}, "mean_interband_ε2_from_800_to_2500_nm": 40}, "structure": {"cell": {"a": 7.28, "b": 7.528, "c": 7.758}, "sites": [["Pt", "8f", 0.25, 0.25, 0.25], ["Pt", "8g", 0.1896, 0, 0], ["Ni", "8h", 0, 0.3176, 0], ["Si", "8i", 0, 0, 0.2604]], "relaxed_in": "r²SCAN", "starting_structure": "a calculated one from the Alexandria database"}, "ground_state": {"method": "r²SCAN", "program": "dft", "energy_above_hull_meV_per_atom": 72, "magnetic_order": "none"}, "notes_on_the_results": {"notes": ["The free electrons' plasma energy is 2.51 eV (2.6 along a, 2.7 along b and 2.2 along c). The plasmon is given for light polarised along b, where the crystal conducts best. That polarisation's ε₁ first rises through zero at 0.71 eV, but with an ε₂ of 47 that is too damped to count as a plasmon. The lowest zero that is sharp, or has little loss, is the plasmon at 18.62 eV.", "For light polarised along b, the ε₂ of the transitions between bands is already over 1 at 0.3 eV, the lowest energy that is looked at, so no onset is given. A clear window, in which it stays under 1 just above the plasmon, is looked for only where the plasmon lies under 5 eV.", "At 633 nm, by axis, ε is 0.31 + 27i along a, −0.99 + 28i along b and 1.5 + 34i along c. Depending on the polarisation, it reflects 58% along a, 59% along b and 61% along c, a contrast of 3 points.", "The absorption of a small sphere of it in water has no strong, clear peak between 0.5 and 5 eV, but rises to 54 μm² per μm³ by 5 eV. The sphere's plasmon needs ε₁ near −3.5 and a small ε₂.", "From 2.17 eV to 4.63 eV, ε₁ is negative for one polarisation and positive for another, and that is the widest of several such stretches. But to count as hyperbolic it has to be larger in size than ε₂ in both, and no such range is 0.05 eV wide. Within that stretch it comes nearest at 3.68 eV, where ε is 1.5 + 13i along a, −0.68 + 10i along b and −1.2 + 10i along c."]}, "run_times": {"this_property": ["r²SCAN single point with independent-particle optics (8 atoms, 600 k-points, 123 bands, k·p interpolation between the k-points): 2.0 min on 4 vCPUs (AMD EPYC)."]}}